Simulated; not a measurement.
{"material": "NiSi₂ on 4H-SiC(000-1)", "family": "contacts to silicon carbide", "design": {"semiconductor": "4H-SiC", "face": "(000-1)", "contact": "NiSi2"}, "name": "NiSi₂ on 4H-SiC(000-1)", "semiconductor": "4H-SiC", "semiconductor_face": "(000-1)", "contact": "NiSi2", "contact_structure": "fluorite type", "contact_space_group": "Fm-3m", "spin": "none, so any magnetic order is left out", "terminating_element": null, "segregated_element": null, "method": "Periodic cells of alternating semiconductor and contact, each with two interfaces and its own orientation of the contact, which takes the strain. The learned potential PET-MAD chose each cell's endings and arrangement. Our DFT code then relaxed all but the semiconductor's middle in r²SCAN (PAW, 480 eV). A barrier joins r²SCAN's Fermi level to the bulk's HSE06 band edges through the electrostatic potential in that middle, with spin–orbit coupling in the valence edge. It is the named face's, and the interface energy is the mean of that face's and the opposite one's. The interface energy is against the bulk semiconductor and the strained contact, whose strain energy is the learned potential's, at the chemical potentials given, which are in the middle of any range that is left free, and against the pure element for any added atoms. That with no reservoir has each cell at the potentials that favour it least, of those that the two crystals allow. A relaxation has settled once its forces are under 0.12 eV/Å and the next step promises under 0.03 eV, or once they are under 0.35 eV/Å and two steps have gained under 0.03 eV.", "check_against_measurements": {"summary": "This method failed its comparison with measurements on such contacts. Against 8 published barriers of cleanly laid or reacted contacts on bare 6H-SiC, it was 0.39 eV off (root mean square), and 0.18 eV too high on average. Seven more, on oxygen-covered 3C-SiC, were 0.71 eV too low. Over all 15, the difference between two contacts was 0.51 eV off, which is worse than the 0.41 eV of predicting none, and had the right sign in only 12 of 23 pairs that differ by 0.2 eV or more. Most compounds, and interface energies, are unchecked. The calculated gaps are 0.11 to 0.14 eV under the measured ones in Hara's thesis (Kyoto University). So these values are this method's, and aren't known to be a real contact's.", "properties": {}}, "notes": ["on this polar face the barrier is rough, as the potential's slope in the semiconductor's middle is followed in a straight line to the face", "every interface is clean and at 0 K; the search lets the outer 3 to 4 Å of each crystal mix, which for a reactive metal can take up most or all of the contact, as that may be only 11 Å thick", "the search is short and can miss the lowest arrangement, and the barriers have no image lowering or band bending", "the k-mesh is shifted to leave out the zone's centre, so states at a band's very edge aren't sampled; a negative barrier means that the Fermi level lies in the band, and its size is rough", "VASP supplied the band edges' small steps from the k-mesh to the true extrema, and the spin–orbit shift", "the search could add or remove outer atoms, so the element that meets the contact needn't be the one that usually ends this face"], "electron_barrier_eV": 1.27, "hole_barrier_eV": 1.87, "hse06_band_gap_eV": 3.14, "interface_energy_J_per_m2": 1.59, "interface_energy_with_no_reservoir_J_per_m2": 1.63, "values_are": "means over the cells", "cells_without_a_result": 0, "barrier_standard_error_eV": 0.19, "barrier_standard_error_is": "from the 0.27 eV by which such a contact's cells usually scatter", "chemical_potentials_against_the_elements_eV": {"Si": -0.26, "C": -0.45, "Ni": -0.53}, "cells": [{"contact_face": "(100)", "contact_strains_percent": [2.8, -1.1], "area_angstrom2": 73.7, "formula": "C72Ni31Si131", "electron_barrier_eV": 1.4, "hole_barrier_eV": 1.74, "interface_energy_J_per_m2": 1.64, "rough_electron_barrier_at_the_opposite_face_eV": 0.93, "k_mesh": [6, 2, 1], "largest_force_eV_per_angstrom": 0.078, "relaxation_settled": true, "thickest_mixed_layer_angstrom": 0.0, "contact_atoms": 81, "contact_atoms_over_3.6_angstrom_from_the_semiconductors": 50, "structure_from_the_learned_potential": {"lattice_angstrom": [[4.614, 2.664, 0.0], [-9.227, 10.655, 0.0], [2.861, -5.324, 36.336]], "species": ["Ni", "Ni", "Ni", "Ni", "Ni", "Si", "Si", "Si", "Si", "Si", "Si", "Si", "Si", "Si", "Si", "Ni", "Ni", "Ni", "Ni", "Ni", "Si", "Si", "Si", "Si", "Si", "Si", "Si", "Si", "Si", "C", "C", "C", "C", "C", "C", "C", "C", "C", "Si", "Si", "Si", "Si", "Si", "Si", "Si", "Si", "Si", "C", "C", "C", "C", "C", "C", "C", "C", "C", "Si", "Si", "Si", "Si", "Si", "Si", "Si", "Si", "Si", "C", "C", "C", "C", "C", "C", "C", "C", "C", "Si", "Si", "Si", "Si", "Si", "Si", "Si", "Si", "Si", "C", "C", "C", "C", "C", "C", "C", "C", "C", "Si", "Si", "Si", "Si", "Si", "Si", "Si", "Si", "Si", "C", "C", "C", "C", "C", "C", "C", "C", "C", "Si", "Si", "Si", "Si", "Si", "Si", "Si", "Si", "Si", "C", "C", "C", "C", "C", "C", "C", "C", "C", "Si", "Si", "Si", "Si", "Si", "Si", "Si", "Si", "Si", "C", "C", "C", "C", "C", "C", "C", "C", "C", "Si", "Si", "Si", "Si", "Si", "Si", "Si", "Si", "Si", "C", "C", "C", "C", "C", "C", "C", "C", "C", "Si", "Si", "Si", "Si", "Si", "Si", "Si", "Si", "Si", "Ni", "Ni", "Ni", "Ni", "Ni", "Ni", "Si", "Si", "Si", "Si", "Si", "Si", "Si", "Si", "Si", "Si", "Ni", "Ni", "Ni", "Ni", "Ni", "Si", "Si", "Si", "Si", "Si", "Si", "Si", "Si", "Si", "Si", "Ni", "Ni", "Ni", "Ni", "Ni", "Si", "Si", "Si", "Si", "Si", "Si", "Si", "Si", "Si", "Si", "Ni", "Ni", "Ni", "Ni", "Ni", "Si", "Si", "Si", "Si", "Si", "Si", "Si", "Si", "Si", "Si"], "cartesian_positions_angstrom": [[-4.363, 10.594, -14.65], [2.08, 4.73, -14.635], [-1.617, 5.821, -14.588], [-5.288, 6.873, -14.648], [-8.055, 11.641, -14.588], [-2.057, 3.908, -13.231], [-2.534, 10.067, -13.314], [-4.836, 8.722, -13.312], [0.221, 5.206, -13.238], [1.56, 2.884, -13.23], [-3.864, 12.428, -13.186], [-6.196, 11.001, -13.199], [-0.702, 1.557, -13.223], [-1.24, 7.75, -13.192], [-3.449, 6.387, -13.178], [-5.792, 12.947, -12.242], [-3.083, 8.332, -11.99], [0.651, 7.117, -12.241], [-0.253, 3.39, -11.942], [-6.614, 9.117, -11.985], [-6.162, 10.778, -10.457], [1.633, 2.666, -10.459], [0.049, 5.407, -10.458], [-4.624, 7.968, -10.361], [-3.094, 5.32, -10.367], [-1.445, 7.923, -10.448], [-4.637, 13.315, -10.363], [-1.517, 2.678, -10.247], [-3.101, 10.667, -10.349], [-3.053, 8.876, -9.839], [-3.045, 3.551, -9.695], [0.072, 3.594, -9.814], [-6.143, 8.91, -9.834], [-7.71, 11.566, -9.799], [-4.625, 6.226, -9.738], [-1.528, 6.187, -9.797], [3.086, 3.584, -9.692], [-4.612, 11.535, -9.733], [-7.693, 11.557, -7.883], [0.02, 3.565, -7.882], [-6.16, 8.897, -7.895], [-3.068, 8.867, -7.896], [-3.074, 3.551, -7.822], [-4.623, 6.221, -7.856], [-1.53, 6.207, -7.883], [3.074, 3.558, -7.821], [-4.616, 11.536, -7.853], [-6.164, 7.118, -7.277], [-1.524, 4.441, -7.257], [-4.61, 9.752, -7.276], [1.535, 4.441, -7.226], [-0.007, 7.108, -7.25], [-7.691, 9.777, -7.271], [0.006, 1.792, -7.258], [-3.07, 7.1, -7.272], [-6.153, 12.427, -7.248], [0.005, 1.782, -5.349], [-7.688, 9.772, -5.356], [-6.152, 12.428, -5.347], [-6.158, 7.11, -5.358], [-4.612, 9.761, -5.358], [-0.004, 7.107, -5.347], [-3.072, 7.105, -5.358], [1.536, 4.44, -5.333], [-1.532, 4.442, -5.347], [1.538, 0.888, -4.725], [-6.153, 8.882, -4.731], [-4.611, 11.539, -4.733], [-4.616, 6.223, -4.734], [-3.075, 8.879, -4.731], [-3.076, 3.556, -4.726], [-1.539, 6.216, -4.726], [3.08, 3.552, -4.726], [0.0, 3.552, -4.718], [1.538, 0.888, -2.832], [-6.152, 8.879, -2.832], [-4.614, 11.543, -2.832], [-4.614, 6.215, -2.832], [-3.076, 8.879, -2.832], [-3.076, 3.552, -2.832], [-1.538, 6.215, -2.832], [3.076, 3.552, -2.832], [0.0, 3.552, -2.832], [-6.152, 10.655, -2.209], [-4.614, 7.991, -2.209], [-3.076, 10.655, -2.209], [-3.076, 5.327, -2.209], [-1.538, 7.991, -2.209], [-1.538, 2.664, -2.209], [0.0, 5.327, -2.209], [0.0, 0.0, -2.209], [1.538, 2.664, -2.209], [-6.152, 10.655, -0.315], [-4.614, 7.991, -0.315], [-3.076, 10.655, -0.315], [-3.076, 5.327, -0.315], [-1.538, 7.991, -0.315], [-1.538, 2.664, -0.315], [0.0, 5.327, -0.315], [0.0, 0.0, -0.315], [1.538, 2.664, -0.315], [1.538, 0.888, 0.315], [-6.152, 8.879, 0.315], [-4.614, 11.543, 0.315], [-4.614, 6.215, 0.315], [-3.076, 8.879, 0.315], [-3.076, 3.552, 0.315], [-1.538, 6.215, 0.315], [3.076, 3.552, 0.315], [0.0, 3.552, 0.315], [1.538, 0.888, 2.203], [-6.152, 8.879, 2.203], [-4.614, 11.543, 2.203], [-4.614, 6.215, 2.203], [-3.076, 8.879, 2.203], [-3.076, 3.552, 2.203], [-1.538, 6.215, 2.203], [3.076, 3.552, 2.203], [0.0, 3.552, 2.203], [0.0, 1.776, 2.826], [-7.69, 9.767, 2.826], [-6.152, 12.431, 2.826], [-6.152, 7.103, 2.826], [-4.614, 9.767, 2.826], [0.0, 7.103, 2.826], [-3.076, 7.103, 2.826], [1.538, 4.44, 2.826], [-1.538, 4.44, 2.826], [0.005, 1.778, 4.726], [-7.688, 9.764, 4.72], [-6.154, 12.44, 4.718], [-6.158, 7.1, 4.718], [-4.615, 9.76, 4.714], [-0.007, 7.107, 4.719], [-3.079, 7.094, 4.728], [1.538, 4.444, 4.715], [-1.524, 4.436, 4.72], [1.547, 0.886, 5.356], [-6.147, 8.873, 5.352], [-4.624, 11.537, 5.333], [-4.629, 6.217, 5.368], [-3.079, 8.87, 5.357], [-3.074, 3.561, 5.328], [-1.535, 6.203, 5.366], [3.069, 3.571, 5.361], [0.017, 3.548, 5.378], [-3.076, 3.58, 7.194], [-4.629, 11.536, 7.213], [-7.675, 11.534, 7.245], [-6.147, 8.864, 7.241], [-3.086, 8.867, 7.25], [3.072, 3.588, 7.255], [-4.645, 6.218, 7.262], [-1.535, 6.185, 7.26], [0.045, 3.546, 7.283], [-0.012, 0.022, 7.786], [-3.086, 10.65, 7.813], [-3.116, 5.344, 7.854], [0.052, 5.317, 7.871], [-1.535, 2.736, 7.877], [-1.553, 7.947, 7.882], [-6.15, 10.63, 7.894], [1.578, 2.638, 7.919], [-4.618, 7.991, 7.912], [-4.776, 12.988, 9.61], [-3.203, 11.12, 9.629], [-1.747, 3.116, 9.724], [0.366, 5.523, 9.734], [-3.378, 5.182, 9.738], [-1.833, 7.726, 9.749], [1.967, 2.404, 9.792], [-6.277, 10.29, 9.797], [-4.26, 7.988, 9.807], [-1.468, 5.252, 11.011], [-5.082, 6.233, 11.092], [-7.994, 11.268, 11.14], [-4.361, 9.976, 11.134], [2.034, 4.276, 11.18], [-0.135, 2.854, 11.28], [-2.404, 9.522, 12.302], [-3.833, 11.921, 12.387], [-1.051, 7.124, 12.412], [-0.64, 0.931, 12.43], [-4.746, 8.123, 12.401], [-3.3, 5.774, 12.43], [-6.149, 10.606, 12.426], [0.292, 4.864, 12.496], [-2.051, 3.458, 12.511], [1.797, 2.36, 12.522], [-6.593, 8.716, 13.761], [-2.878, 7.662, 13.772], [-0.144, 2.898, 13.812], [-5.634, 12.439, 13.843], [0.773, 6.653, 13.872], [-0.578, 1.013, 15.098], [-6.121, 10.566, 15.093], [-3.36, 5.842, 15.122], [0.327, 4.755, 15.118], [-2.437, 9.531, 15.066], [-1.979, 3.417, 15.125], [1.72, 2.341, 15.108], [-4.736, 8.201, 15.069], [-1.069, 7.167, 15.122], [-3.793, 11.909, 15.098], [-1.513, 5.282, 16.442], [2.184, 4.204, 16.428], [-4.276, 10.053, 16.428], [-5.212, 6.364, 16.441], [-7.962, 11.125, 16.429], [1.726, 2.338, 17.763], [-3.814, 11.923, 17.759], [-1.053, 7.153, 17.764], [-1.97, 3.409, 17.761], [-4.746, 8.211, 17.77], [0.339, 4.742, 17.76], [-0.581, 1.004, 17.76], [-2.438, 9.542, 17.763], [-3.36, 5.819, 17.766], [-6.119, 10.59, 17.763], [0.794, 6.613, 19.076], [-0.12, 2.868, 19.075], [-6.594, 8.735, 19.105], [-2.893, 7.676, 19.084], [-5.656, 12.461, 19.079], [-0.581, 1.005, 20.423], [-6.14, 10.612, 20.428], [-3.358, 5.81, 20.422], [0.338, 4.742, 20.392], [-2.431, 9.524, 20.438], [-1.965, 3.408, 20.393], [1.725, 2.338, 20.42], [-4.738, 8.184, 20.428], [-1.049, 7.144, 20.426], [-3.825, 11.941, 20.439]]}, "structure_relaxed_in_r2scan": {"lattice_angstrom": [[4.614, 2.664, 0.0], [-9.227, 10.655, 0.0], [2.897, -5.329, 36.344]], "species": ["Ni", "Ni", "Ni", "Ni", "Ni", "Si", "Si", "Si", "Si", "Si", "Si", "Si", "Si", "Si", "Si", "Ni", "Ni", "Ni", "Ni", "Ni", "Si", "Si", "Si", "Si", "Si", "Si", "Si", "Si", "Si", "C", "C", "C", "C", "C", "C", "C", "C", "C", "Si", "Si", "Si", "Si", "Si", "Si", "Si", "Si", "Si", "C", "C", "C", "C", "C", "C", "C", "C", "C", "Si", "Si", "Si", "Si", "Si", "Si", "Si", "Si", "Si", "C", "C", "C", "C", "C", "C", "C", "C", "C", "Si", "Si", "Si", "Si", "Si", "Si", "Si", "Si", "Si", "C", "C", "C", "C", "C", "C", "C", "C", "C", "Si", "Si", "Si", "Si", "Si", "Si", "Si", "Si", "Si", "C", "C", "C", "C", "C", "C", "C", "C", "C", "Si", "Si", "Si", "Si", "Si", "Si", "Si", "Si", "Si", "C", "C", "C", "C", "C", "C", "C", "C", "C", "Si", "Si", "Si", "Si", "Si", "Si", "Si", "Si", "Si", "C", "C", "C", "C", "C", "C", "C", "C", "C", "Si", "Si", "Si", "Si", "Si", "Si", "Si", "Si", "Si", "C", "C", "C", "C", "C", "C", "C", "C", "C", "Si", "Si", "Si", "Si", "Si", "Si", "Si", "Si", "Si", "Ni", "Ni", "Ni", "Ni", "Ni", "Ni", "Si", "Si", "Si", "Si", "Si", "Si", "Si", "Si", "Si", "Si", "Ni", "Ni", "Ni", "Ni", "Ni", "Si", "Si", "Si", "Si", "Si", "Si", "Si", "Si", "Si", "Si", "Ni", "Ni", "Ni", "Ni", "Ni", "Si", "Si", "Si", "Si", "Si", "Si", "Si", "Si", "Si", "Si", "Ni", "Ni", "Ni", "Ni", "Ni", "Si", "Si", "Si", "Si", "Si", "Si", "Si", "Si", "Si", "Si"], "cartesian_positions_angstrom": [[-4.383, 10.607, -14.672], [2.063, 4.74, -14.65], [-1.655, 5.82, -14.578], [-5.31, 6.876, -14.676], [-8.087, 11.638, -14.579], [-2.069, 3.904, -13.24], [-2.552, 10.079, -13.32], [-4.848, 8.731, -13.326], [0.21, 5.24, -13.246], [1.571, 2.886, -13.248], [-3.882, 12.417, -13.205], [-6.221, 11.034, -13.223], [-0.727, 1.578, -13.237], [-1.243, 7.74, -13.225], [-3.49, 6.408, -13.201], [-5.796, 12.963, -12.24], [-3.08, 8.33, -12.015], [0.642, 7.14, -12.241], [-0.234, 3.413, -11.954], [-6.626, 9.147, -12.015], [-6.158, 10.772, -10.458], [1.64, 2.66, -10.46], [0.049, 5.416, -10.46], [-4.605, 7.956, -10.369], [-3.087, 5.305, -10.377], [-1.439, 7.923, -10.458], [-4.636, 13.318, -10.378], [-1.526, 2.669, -10.263], [-3.099, 10.676, -10.371], [-3.036, 8.883, -9.827], [-3.04, 3.545, -9.684], [0.071, 3.591, -9.813], [-6.127, 8.909, -9.828], [-7.705, 11.563, -9.786], [-4.613, 6.219, -9.729], [-1.528, 6.188, -9.786], [3.09, 3.583, -9.684], [-4.607, 11.54, -9.73], [-7.696, 11.552, -7.885], [0.02, 3.561, -7.888], [-6.156, 8.894, -7.898], [-3.064, 8.865, -7.897], [-3.069, 3.542, -7.826], [-4.621, 6.216, -7.859], [-1.532, 6.203, -7.885], [3.071, 3.561, -7.826], [-4.615, 11.534, -7.859], [-6.162, 7.115, -7.269], [-1.522, 4.436, -7.25], [-4.608, 9.751, -7.269], [1.532, 4.436, -7.212], [-0.004, 7.102, -7.242], [-7.689, 9.772, -7.263], [0.006, 1.788, -7.25], [-3.07, 7.099, -7.263], [-6.153, 12.426, -7.243], [0.005, 1.781, -5.35], [-7.688, 9.768, -5.358], [-6.153, 12.426, -5.35], [-6.158, 7.108, -5.36], [-4.612, 9.758, -5.36], [-0.004, 7.103, -5.349], [-3.073, 7.103, -5.358], [1.533, 4.436, -5.333], [-1.53, 4.439, -5.35], [1.537, 0.886, -4.722], [-6.152, 8.88, -4.727], [-4.611, 11.537, -4.731], [-4.617, 6.219, -4.73], [-3.075, 8.877, -4.728], [-3.075, 3.554, -4.722], [-1.539, 6.215, -4.722], [3.08, 3.55, -4.722], [-0.001, 3.55, -4.712], [1.538, 0.888, -2.832], [-6.152, 8.879, -2.832], [-4.614, 11.543, -2.832], [-4.614, 6.215, -2.832], [-3.076, 8.879, -2.832], [-3.076, 3.552, -2.832], [-1.538, 6.215, -2.832], [3.076, 3.552, -2.832], [0.0, 3.552, -2.832], [-6.152, 10.655, -2.209], [-4.614, 7.991, -2.209], [-3.076, 10.655, -2.209], [-3.076, 5.327, -2.209], [-1.538, 7.991, -2.209], [-1.538, 2.664, -2.209], [0.0, 5.327, -2.209], [0.0, 0.0, -2.209], [1.538, 2.664, -2.209], [-6.152, 10.655, -0.315], [-4.614, 7.991, -0.315], [-3.076, 10.655, -0.315], [-3.076, 5.327, -0.315], [-1.538, 7.991, -0.315], [-1.538, 2.664, -0.315], [0.0, 5.327, -0.315], [0.0, 0.0, -0.315], [1.538, 2.664, -0.315], [1.538, 0.888, 0.315], [-6.152, 8.879, 0.315], [-4.614, 11.543, 0.315], [-4.614, 6.215, 0.315], [-3.076, 8.879, 0.315], [-3.076, 3.552, 0.315], [-1.538, 6.215, 0.315], [3.076, 3.552, 0.315], [0.0, 3.552, 0.315], [1.538, 0.888, 2.203], [-6.152, 8.879, 2.203], [-4.614, 11.543, 2.203], [-4.614, 6.215, 2.203], [-3.076, 8.879, 2.203], [-3.076, 3.552, 2.203], [-1.538, 6.215, 2.203], [3.076, 3.552, 2.203], [0.0, 3.552, 2.203], [0.0, 1.776, 2.826], [-7.69, 9.767, 2.826], [-6.152, 12.431, 2.826], [-6.152, 7.103, 2.826], [-4.614, 9.767, 2.826], [0.0, 7.103, 2.826], [-3.076, 7.103, 2.826], [1.538, 4.44, 2.826], [-1.538, 4.44, 2.826], [0.002, 1.78, 4.729], [-7.691, 9.767, 4.722], [-6.158, 12.442, 4.718], [-6.159, 7.103, 4.721], [-4.618, 9.766, 4.714], [-0.009, 7.11, 4.724], [-3.08, 7.098, 4.731], [1.535, 4.444, 4.718], [-1.526, 4.439, 4.727], [1.544, 0.89, 5.35], [-6.15, 8.876, 5.346], [-4.629, 11.543, 5.328], [-4.628, 6.22, 5.364], [-3.082, 8.874, 5.349], [-3.078, 3.563, 5.329], [-1.535, 6.208, 5.373], [3.065, 3.573, 5.354], [0.013, 3.551, 5.377], [-3.079, 3.582, 7.198], [-4.637, 11.545, 7.209], [-7.68, 11.535, 7.242], [-6.158, 8.869, 7.236], [-3.102, 8.88, 7.239], [3.069, 3.588, 7.25], [-4.639, 6.226, 7.264], [-1.538, 6.199, 7.277], [0.04, 3.549, 7.289], [-0.015, 0.033, 7.778], [-3.098, 10.66, 7.801], [-3.112, 5.347, 7.861], [0.05, 5.323, 7.884], [-1.54, 2.733, 7.873], [-1.56, 7.974, 7.874], [-6.156, 10.631, 7.885], [1.576, 2.639, 7.914], [-4.629, 7.997, 7.9], [-4.774, 13.013, 9.616], [-3.259, 11.149, 9.622], [-1.762, 3.087, 9.719], [0.4, 5.492, 9.758], [-3.308, 5.185, 9.762], [-1.874, 7.885, 9.733], [1.986, 2.393, 9.783], [-6.283, 10.287, 9.793], [-4.296, 8.012, 9.807], [-1.413, 5.161, 11.061], [-5.037, 6.21, 11.084], [-7.977, 11.275, 11.139], [-4.361, 9.96, 11.142], [2.033, 4.242, 11.183], [-0.122, 2.858, 11.274], [-2.389, 9.502, 12.317], [-3.832, 11.912, 12.382], [-1.023, 7.082, 12.391], [-0.627, 0.93, 12.447], [-4.736, 8.105, 12.396], [-3.263, 5.734, 12.421], [-6.148, 10.611, 12.417], [0.329, 4.841, 12.534], [-2.043, 3.404, 12.537], [1.814, 2.342, 12.522], [-6.59, 8.709, 13.747], [-2.847, 7.625, 13.763], [-0.121, 2.877, 13.837], [-5.624, 12.438, 13.854], [0.783, 6.647, 13.894], [-0.567, 0.998, 15.114], [-6.114, 10.552, 15.084], [-3.351, 5.835, 15.136], [0.34, 4.742, 15.133], [-2.429, 9.514, 15.047], [-1.964, 3.411, 15.139], [1.736, 2.33, 15.124], [-4.723, 8.19, 15.041], [-1.058, 7.163, 15.132], [-3.778, 11.9, 15.091], [-1.497, 5.277, 16.448], [2.189, 4.207, 16.438], [-4.266, 10.037, 16.405], [-5.214, 6.382, 16.433], [-7.944, 11.105, 16.43], [1.736, 2.328, 17.746], [-3.805, 11.903, 17.744], [-1.049, 7.157, 17.748], [-1.964, 3.41, 17.76], [-4.746, 8.216, 17.762], [0.349, 4.737, 17.76], [-0.572, 0.992, 17.744], [-2.438, 9.544, 17.749], [-3.358, 5.82, 17.743], [-6.105, 10.574, 17.748], [0.793, 6.627, 19.065], [-0.108, 2.856, 19.063], [-6.593, 8.73, 19.112], [-2.892, 7.672, 19.054], [-5.649, 12.447, 19.048], [-0.569, 0.992, 20.403], [-6.13, 10.613, 20.422], [-3.352, 5.818, 20.411], [0.351, 4.741, 20.37], [-2.416, 9.506, 20.427], [-1.961, 3.414, 20.373], [1.736, 2.325, 20.406], [-4.726, 8.182, 20.42], [-1.05, 7.152, 20.409], [-3.828, 11.949, 20.429]]}}, {"contact_face": "(100)", "contact_strains_percent": [-1.1, -4.8], "area_angstrom2": 41.0, "formula": "C40Ni17Si74", "electron_barrier_eV": 1.14, "hole_barrier_eV": 2.0, "interface_energy_J_per_m2": 1.54, "rough_electron_barrier_at_the_opposite_face_eV": 1.36, "k_mesh": [6, 4, 1], "largest_force_eV_per_angstrom": 0.081, "relaxation_settled": true, "thickest_mixed_layer_angstrom": 0.0, "contact_atoms": 46, "contact_atoms_over_3.6_angstrom_from_the_semiconductors": 30, "structure_from_the_learned_potential": {"lattice_angstrom": [[4.614, 2.664, 0.0], [-6.152, 5.327, 0.0], [0.798, -1.543, 36.306]], "species": ["Si", "Si", "Si", "Si", "Si", "Si", "Ni", "Ni", "Ni", "Si", "Ni", "Si", "Si", "Si", "Si", "Si", "Si", "Si", "Si", "Si", "C", "C", "C", "C", "C", "Si", "Si", "Si", "Si", "Si", "C", "C", "C", "C", "C", "Si", "Si", "Si", "Si", "Si", "C", "C", "C", "C", "C", "Si", "Si", "Si", "Si", "Si", "C", "C", "C", "C", "C", "Si", "Si", "Si", "Si", "Si", "C", "C", "C", "C", "C", "Si", "Si", "Si", "Si", "Si", "C", "C", "C", "C", "C", "Si", "Si", "Si", "Si", "Si", "C", "C", "C", "C", "C", "Si", "Si", "Si", "Si", "Si", "C", "C", "C", "C", "C", "Si", "Si", "Si", "Si", "Si", "Ni", "Ni", "Ni", "Ni", "Si", "Si", "Si", "Si", "Si", "Si", "Ni", "Ni", "Ni", "Si", "Si", "Si", "Si", "Si", "Si", "Ni", "Ni", "Ni", "Si", "Si", "Si", "Si", "Si", "Si", "Ni", "Ni", "Ni"], "cartesian_positions_angstrom": [[0.311, 5.04, -15.534], [-3.332, 5.814, -15.509], [1.57, 2.77, -15.496], [-2.018, 3.656, -15.491], [-1.019, 7.196, -15.47], [-0.756, 1.425, -15.303], [-0.165, 3.366, -14.178], [3.277, 2.17, -14.128], [-3.822, 4.072, -14.028], [-1.975, 3.335, -12.8], [-0.675, 1.443, -12.865], [-1.005, 7.522, -12.762], [1.455, 2.531, -12.759], [-0.177, 5.127, -12.69], [-2.921, 5.712, -12.684], [-1.543, 2.679, -10.454], [-6.102, 5.32, -10.408], [1.535, 2.662, -10.408], [0.001, 5.309, -10.363], [-3.074, 5.373, -10.354], [3.085, 3.551, -9.824], [-3.081, 3.566, -9.788], [-0.004, 3.537, -9.774], [1.54, 0.904, -9.742], [-1.523, 6.217, -9.734], [3.079, 3.555, -7.894], [-3.074, 3.557, -7.875], [-0.006, 3.545, -7.874], [-4.616, 6.222, -7.856], [-1.533, 6.222, -7.85], [1.537, 4.439, -7.272], [3.076, 1.785, -7.253], [-1.538, 4.439, -7.252], [-0.006, 1.776, -7.251], [-4.608, 4.444, -7.245], [-0.003, 1.777, -5.352], [-4.61, 4.442, -5.348], [-3.076, 7.109, -5.352], [1.539, 4.44, -5.36], [-1.537, 4.44, -5.351], [1.538, 0.891, -4.723], [-3.074, 3.551, -4.724], [-1.538, 6.217, -4.724], [3.075, 3.554, -4.723], [0.002, 3.553, -4.726], [1.538, 0.888, -2.832], [-3.076, 3.552, -2.832], [-1.538, 6.215, -2.832], [3.076, 3.552, -2.832], [0.0, 3.552, -2.832], [-3.076, 5.327, -2.209], [-1.538, 2.664, -2.209], [0.0, 5.327, -2.209], [0.0, 0.0, -2.209], [1.538, 2.664, -2.209], [-3.076, 5.327, -0.315], [-1.538, 2.664, -0.315], [0.0, 5.327, -0.315], [0.0, 0.0, -0.315], [1.538, 2.664, -0.315], [1.538, 0.888, 0.315], [-3.076, 3.552, 0.315], [-1.538, 6.215, 0.315], [3.076, 3.552, 0.315], [0.0, 3.552, 0.315], [1.538, 0.888, 2.203], [-3.076, 3.552, 2.203], [-1.538, 6.215, 2.203], [3.076, 3.552, 2.203], [0.0, 3.552, 2.203], [0.0, 1.776, 2.826], [-4.614, 4.44, 2.826], [-3.076, 7.103, 2.826], [1.538, 4.44, 2.826], [-1.538, 4.44, 2.826], [0.004, 1.772, 4.717], [-4.617, 4.441, 4.731], [-3.081, 7.104, 4.723], [1.548, 4.438, 4.711], [-1.542, 4.442, 4.711], [1.538, 0.893, 5.385], [-3.074, 3.544, 5.353], [-1.552, 6.215, 5.357], [3.085, 3.547, 5.366], [0.004, 3.555, 5.316], [-0.001, 3.57, 7.176], [-1.564, 6.208, 7.243], [-3.076, 3.525, 7.238], [3.105, 3.549, 7.26], [1.54, 0.893, 7.291], [-0.035, 5.335, 7.828], [-1.494, 2.654, 7.845], [1.537, 2.722, 7.869], [-3.085, 5.28, 7.894], [-6.142, 5.31, 7.909], [1.308, 3.147, 9.696], [-1.196, 2.868, 9.7], [-0.289, 5.197, 9.711], [-3.343, 4.93, 9.758], [-5.819, 5.172, 9.785], [1.613, 5.231, 10.992], [-1.984, 6.108, 11.127], [0.419, 1.701, 11.154], [2.887, 2.963, 11.265], [-2.52, 4.336, 12.486], [-0.18, 5.652, 12.486], [-3.854, 6.476, 12.502], [0.994, 3.457, 12.565], [-1.404, 7.866, 12.573], [-1.26, 2.205, 12.575], [2.859, 3.003, 13.895], [-4.274, 4.735, 13.961], [-0.742, 3.934, 13.986], [-0.208, 5.668, 15.344], [-1.235, 2.112, 15.293], [-3.787, 6.551, 15.274], [-1.49, 7.877, 15.286], [-2.513, 4.337, 15.343], [1.077, 3.447, 15.296], [0.577, 1.663, 16.656], [-2.021, 6.126, 16.694], [1.597, 5.208, 16.699], [-2.526, 4.335, 18.072], [1.09, 3.433, 18.071], [-1.48, 7.889, 18.07], [-3.801, 6.55, 18.094], [-0.214, 5.669, 18.058], [-1.21, 2.105, 18.056], [2.907, 3.009, 19.446], [-4.338, 4.761, 19.46], [-0.719, 3.89, 19.408]]}, "structure_relaxed_in_r2scan": {"lattice_angstrom": [[4.614, 2.664, 0.0], [-6.152, 5.327, 0.0], [0.795, -1.55, 36.384]], "species": ["Si", "Si", "Si", "Si", "Si", "Si", "Ni", "Ni", "Ni", "Si", "Ni", "Si", "Si", "Si", "Si", "Si", "Si", "Si", "Si", "Si", "C", "C", "C", "C", "C", "Si", "Si", "Si", "Si", "Si", "C", "C", "C", "C", "C", "Si", "Si", "Si", "Si", "Si", "C", "C", "C", "C", "C", "Si", "Si", "Si", "Si", "Si", "C", "C", "C", "C", "C", "Si", "Si", "Si", "Si", "Si", "C", "C", "C", "C", "C", "Si", "Si", "Si", "Si", "Si", "C", "C", "C", "C", "C", "Si", "Si", "Si", "Si", "Si", "C", "C", "C", "C", "C", "Si", "Si", "Si", "Si", "Si", "C", "C", "C", "C", "C", "Si", "Si", "Si", "Si", "Si", "Ni", "Ni", "Ni", "Ni", "Si", "Si", "Si", "Si", "Si", "Si", "Ni", "Ni", "Ni", "Si", "Si", "Si", "Si", "Si", "Si", "Ni", "Ni", "Ni", "Si", "Si", "Si", "Si", "Si", "Si", "Ni", "Ni", "Ni"], "cartesian_positions_angstrom": [[0.313, 5.054, -15.57], [-3.327, 5.826, -15.531], [1.578, 2.787, -15.506], [-2.018, 3.672, -15.512], [-1.027, 7.205, -15.485], [-0.752, 1.441, -15.323], [-0.166, 3.392, -14.205], [3.277, 2.178, -14.15], [-3.824, 4.08, -14.072], [-1.962, 3.383, -12.813], [-0.662, 1.469, -12.835], [-1.036, 7.499, -12.761], [1.457, 2.567, -12.772], [-0.156, 5.146, -12.694], [-2.967, 5.718, -12.696], [-1.531, 2.669, -10.459], [-6.101, 5.307, -10.412], [1.535, 2.658, -10.411], [0.001, 5.303, -10.365], [-3.076, 5.368, -10.364], [3.089, 3.544, -9.812], [-3.075, 3.558, -9.781], [-0.002, 3.532, -9.757], [1.536, 0.899, -9.732], [-1.523, 6.208, -9.722], [3.081, 3.548, -7.893], [-3.075, 3.551, -7.879], [-0.006, 3.538, -7.874], [-4.618, 6.216, -7.859], [-1.532, 6.211, -7.851], [1.538, 4.434, -7.262], [3.077, 1.778, -7.244], [-1.538, 4.431, -7.24], [-0.005, 1.77, -7.238], [-4.608, 4.438, -7.236], [-0.003, 1.773, -5.351], [-4.61, 4.439, -5.349], [-3.076, 7.106, -5.352], [1.54, 4.437, -5.359], [-1.538, 4.436, -5.351], [1.538, 0.888, -4.718], [-3.075, 3.548, -4.718], [-1.538, 6.214, -4.719], [3.075, 3.551, -4.717], [0.002, 3.55, -4.72], [1.538, 0.888, -2.832], [-3.076, 3.552, -2.832], [-1.538, 6.215, -2.832], [3.076, 3.552, -2.832], [0.0, 3.552, -2.832], [-3.076, 5.327, -2.209], [-1.538, 2.664, -2.209], [0.0, 5.327, -2.209], [0.0, 0.0, -2.209], [1.538, 2.664, -2.209], [-3.076, 5.327, -0.315], [-1.538, 2.664, -0.315], [0.0, 5.327, -0.315], [0.0, 0.0, -0.315], [1.538, 2.664, -0.315], [1.538, 0.888, 0.315], [-3.076, 3.552, 0.315], [-1.538, 6.215, 0.315], [3.076, 3.552, 0.315], [0.0, 3.552, 0.315], [1.538, 0.888, 2.203], [-3.076, 3.552, 2.203], [-1.538, 6.215, 2.203], [3.076, 3.552, 2.203], [0.0, 3.552, 2.203], [0.0, 1.776, 2.826], [-4.614, 4.44, 2.826], [-3.076, 7.103, 2.826], [1.538, 4.44, 2.826], [-1.538, 4.44, 2.826], [-0.001, 1.769, 4.719], [-4.619, 4.438, 4.733], [-3.082, 7.103, 4.722], [1.545, 4.436, 4.713], [-1.546, 4.442, 4.712], [1.536, 0.892, 5.374], [-3.074, 3.541, 5.35], [-1.556, 6.214, 5.352], [3.08, 3.546, 5.358], [-0.002, 3.554, 5.31], [-0.009, 3.565, 7.17], [-1.568, 6.204, 7.244], [-3.081, 3.526, 7.24], [3.094, 3.547, 7.26], [1.528, 0.887, 7.283], [-0.036, 5.33, 7.814], [-1.499, 2.651, 7.843], [1.527, 2.714, 7.856], [-3.093, 5.281, 7.886], [-6.156, 5.308, 7.895], [1.275, 3.132, 9.682], [-1.166, 2.853, 9.71], [-0.248, 5.214, 9.71], [-3.357, 4.93, 9.764], [-5.83, 5.174, 9.776], [1.628, 5.25, 10.987], [-1.957, 6.086, 11.105], [0.432, 1.676, 11.164], [2.886, 3.003, 11.24], [-2.511, 4.332, 12.492], [-0.175, 5.643, 12.469], [-3.835, 6.476, 12.491], [0.988, 3.463, 12.548], [-1.396, 7.841, 12.551], [-1.248, 2.233, 12.561], [2.867, 3.02, 13.884], [-4.267, 4.734, 13.953], [-0.733, 3.946, 13.998], [-0.205, 5.679, 15.38], [-1.235, 2.121, 15.314], [-3.777, 6.562, 15.274], [-1.491, 7.875, 15.298], [-2.511, 4.345, 15.369], [1.088, 3.461, 15.316], [0.585, 1.664, 16.672], [-2.028, 6.137, 16.727], [1.6, 5.22, 16.742], [-2.526, 4.345, 18.119], [1.091, 3.438, 18.102], [-1.475, 7.899, 18.111], [-3.803, 6.551, 18.139], [-0.225, 5.676, 18.102], [-1.199, 2.109, 18.088], [2.91, 3.014, 19.481], [-4.339, 4.766, 19.513], [-0.717, 3.892, 19.445]]}}], "notes_on_the_results": {"notes": ["the search could add or remove atoms at the chemical potentials given, as if from a reservoir, and the interface energy includes what that gained; had the two crystals been their only source, with pure elements left over, the same cells would give 1.63 J/m², or less if those elements reacted in turn"]}, "run_times": ["structure search with the learned potential PET-MAD, 4 runs (109 to 234 atoms): 746 to 1,360 s each on 16 vCPUs (AMD EPYC).", "r²SCAN relaxation in our DFT code, 2 runs (131 to 234 atoms): 73 to 534 s each on 16 vCPUs (AMD EPYC).", "r²SCAN single point in our DFT code (234 atoms): 2,677 s on 16 vCPUs (Intel Xeon).", "r²SCAN single point in our DFT code (131 atoms): 174 s on 16 vCPUs (Intel Xeon)."]}